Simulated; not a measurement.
{"formula": "HfH2", "space_group": "I4/mmm", "property": "phonon-limited electrical resistivity", "method": {"name": "Harmonic phonons and their coupling to the electrons by linear response in r²SCAN, without spin–orbit coupling, and then the Boltzmann equation, whose result our own script scales to the converged plasma energy", "program": "dft", "known_error": "In our tests it gave 0.35 to 1.6 times the measured resistivities of 37 compounds, and typically 0.85 times."}, "notes": ["The mesh of phonons stands for a supercell 26 Å wide. The electrons' smearing of 0.4 eV, with which the phonons were calculated, can hide a weak charge-density wave. For the sums over the Fermi surface, the phonons and their coupling were interpolated onto a much denser mesh.", "The resistivity that is given without an axis is the inverse of the conductivity's mean over directions, the mean free path is a mean too, and the plasma energy a root mean square.", "In our tests on 20 superconductors, λ in r²SCAN was typically 1.5 times the value inferred from experiment."], "values": {"resistivity_300K_microohm_cm": 14, "resistivity_by_axis_300K_microohm_cm": {"a": 14, "c": 14}, "resistivity_rise_300K_percent_per_K": 0.39, "resistivity_77K_microohm_cm": 2.6, "resistivity_of_8nm_wire_along_best_of_three_axes_300K_microohm_cm": 36, "current_weighted_mean_free_path_300K_nm": 15, "drude_lifetime_300K_fs": 22, "electronic_thermal_conductivity_by_wiedemann_franz_300K_W_per_m_K": 54, "plasma_energy_eV": 4.1, "plasma_energy_by_axis_eV": {"a": 4.1, "c": 4.1}, "root_mean_square_fermi_speed_1e6_m_per_s": 0.6, "states_of_both_spins_at_fermi_level_per_eV_per_atom": 0.15, "electron_phonon_coupling_lambda": 0.23, "transport_electron_phonon_coupling": 0.24, "phonon_energy_below_which_half_of_the_transport_coupling_lies_meV": 13, "phonon_energy_below_which_half_of_the_resistivity_at_77K_lies_meV": 10}, "structure": {"cell": {"a": 3.465, "c": 4.308}, "sites": [["Hf", "2a", 0, 0, 0], ["H", "4d", 0, 0.5, 0.25]], "relaxed_in": "r²SCAN", "starting_structure": "a measured one from the Crystallography Open Database"}, "ground_state": {"method": "r²SCAN", "program": "dft", "energy_above_hull_meV_per_atom": 0, "magnetic_order": "none"}, "notes_on_the_results": {"notes": ["In μΩ cm, the resistivity is 1207 times the transport coupling, λ_tr, over the square of the plasma energy in eV, times 0.79 for how fully 300 K excites the phonons, and times 0.97 for the rest: the current favours the states that scatter least, and the bands change within kT of the Fermi level. The rise with temperature and the value at 77 K are by Ziman's formula, which at 77 K lay 10 to 80% above the full Boltzmann equation in our tests.", "The wire is a square one along c, the best of three directions at right angles, whose walls scatter every electron diffusely. Wires in other directions may differ: in our two tests on cubic metals, they gave up to 7% more in NiAl, and about twice as much in ReO₃.", "The mean free path isn't scaled to the converged plasma energy, and its convergence with the mesh for the Fermi surface wasn't checked. With an eighth of the points on the mesh for the Fermi surface, the resistivity comes out within 1%, and the wire's differs by under 1%. The full mesh's density of states is within 3% of the converged one. There were 5 runs, in which the phonons' mesh, the k-points and the Fermi surface's mesh stood for supercells of the following widths. At 13, 39 and 98 Å, some phonons came out imaginary between the calculated wavevectors, and λ was 0.24. At 16, 33 and 111 Å, some phonons came out imaginary between the calculated wavevectors. At 20, 39 and 111 Å, the same happened. At 23, 46 and 111 Å, the softest phonons depended much on their interpolation, and λ was 0.23. The run at 26, 52 and 111 Å gave this result. Since another run had very soft or imaginary phonons, the crystal may be nearly unstable, and the result is rougher than usual. Plainly interpolated, some phonons would be imaginary, and only their correction on a finer mesh of k-points makes them real, so λ is rougher than usual."]}, "run_times": {"this_property": ["r²SCAN single point (3 atoms, 7×7×7 k-mesh): 4 s on 4 vCPUs (Intel Xeon).", "r²SCAN relaxation (3 atoms, 12×12×12 k-mesh, 6 steps): 6 s on 4 vCPUs (Intel Xeon).", "r²SCAN relaxation (3 atoms, 20×20×20 k-mesh, 6 steps): 7 s on 16 vCPUs (Intel Xeon).", "r²SCAN DFPT electron–phonon coupling with its ground state, Boltzmann resistivity and Eliashberg equations (3 atoms, 12×12×12 k-mesh, 4×4×4 q-mesh, 30×30×30 fine k- and q-mesh): 5.2 min on 16 vCPUs (Intel Xeon).", "r²SCAN DFPT electron–phonon coupling with its ground state, Boltzmann resistivity and Eliashberg equations, 2 runs (3 atoms, 34×34×34 fine k- and q-mesh): 5.7 min (14×14×14 k-mesh, 7×7×7 q-mesh) and 9.7 min (16×16×16 k-mesh, 8×8×8 q-mesh) on 60 vCPUs (Intel Xeon).", "r²SCAN DFPT electron–phonon coupling with its ground state, Boltzmann resistivity and Eliashberg equations, completed despite an imaginary phonon (3 atoms, 10×10×10 k-mesh, 5×5×5 q-mesh, 34×34×34 fine k- and q-mesh): 3.7 min on 16 vCPUs (Intel Xeon).", "r²SCAN DFPT electron–phonon coupling with its ground state, Boltzmann resistivity and Eliashberg equations, completed despite an imaginary phonon (3 atoms, 12×12×12 k-mesh, 6×6×6 q-mesh, 34×34×34 fine k- and q-mesh): 6.1 min on 60 vCPUs (Intel Xeon).", "Together these used 24 vCPU-hours."]}}